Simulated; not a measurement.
{"formula": "Ba3Zn2As4", "space_group": "C2/m", "property": "surface energy and work function", "of": {"face": "(0 1 0)", "termination": "Ba3Zn2As4, with Ba3Zn2As4 at 2.23 Å beneath it as cut"}, "method": {"name": "r²SCAN+rVV10 on a slab", "program": "dft", "known_error": "In our r²SCAN tests, work functions were 0.2 eV too low on average and up to 0.7 (37 faces of 16 crystals), and five elements' mean surface energies within 21% of measurement; compounds' are untested."}, "notes": ["The surface stress is rough: in our test on one face of a metal, it went from 0.8 to 1.9 N/m with the mesh and the thickness.", "The cut breaks 14.4 Ba–As (3.27 to 3.43 Å) and 3.6 Zn–As (2.60 Å) bonds per nm², for the two new faces together.", "The slab is bare and stoichiometric. A learned potential (PET-OMat) chose its cut and starting positions, from which r²SCAN+rVV10 relaxed it. A reconstruction may have been missed, and no other thickness was tried."], "caution": "The crystal's structure or ground state is in some doubt; see the notes after the results.", "structure": {"cell": {"a": 16.849, "b": 4.467, "c": 7.201, "beta": 113.36}, "sites": [["Ba", "2a", 0, 0, 0], ["Ba", "4i", 0.1444, 0, 0.5835], ["Zn", "4i", 0.3297, 0, 0.0395], ["As", "4i", 0.2062, 0, 0.1625], ["As", "4i", 0.4887, 0, 0.3198]], "relaxed_in": "r²SCAN+rVV10", "starting_structure": "a measured one from the Crystallography Open Database", "slab": {"atoms": 45, "thickness_A": 11.2, "surface_cell": {"a": 7.2, "b": 15.48, "gamma": 88.1}}}, "values": {"surface_energy_J_per_m2": 0.85, "work_function_eV": 3.11, "tensile_surface_stress_averaged_over_directions_N_per_m": 0.4, "outer_atoms_move_out_from_slab_middle_A": {"Ba": {"least": -0.13, "greatest": 0.05}, "Zn": -0.23, "As": 0.02}}, "ground_state": {"method": "r²SCAN+rVV10", "program": "dft", "energy_above_hull_meV_per_atom": 3, "magnetic_order": "none"}, "notes_on_the_results": {"notes": ["The remaining notes are on the crystal's structure and ground state.", "The ground state's bands, in r²SCAN+rVV10, touch or overlap only slightly, and that functional can close a real gap."]}, "run_times": {"this_property": ["The learned potential PET-OMat, first guess at the structure, which DFT may not use (9 atoms): 8 s on 4 vCPUs (Intel Xeon).", "The learned potential PET-OMat, screening and relaxations of candidate slabs, 4 runs (at most 128 atoms): from 33 s (1 face) to 3.9 min (15 faces) on 16 vCPUs (AMD EPYC), summing to 7.7 min.", "r²SCAN+rVV10 relaxation in a fixed cell, 3 runs (cell with vacuum): from 28 s (18 atoms, 45 k-points, 4 steps) to 81 s (45 atoms, 15 k-points, 8 steps) on 16 vCPUs (AMD EPYC), summing to 3.0 min.", "r²SCAN+rVV10 single point, 4 runs: from 40 s (18 atoms, 91 k-points, cell with vacuum) to 76 s (45 atoms, 32 k-points, cell with vacuum) on 16 vCPUs (AMD EPYC), summing to 3.9 min.", "r²SCAN+rVV10 single point, 2 runs (9 atoms): 2.0 min (840 k-points) and 2.2 min (910 k-points) on 4 vCPUs (Intel Xeon 6975P-C).", "Together these used 4.2 vCPU-hours.", "These runs were for 3 cuts of its faces together."]}}